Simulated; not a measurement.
{"material": "amorphous Si₇₁Al₂₃B₆ oxide", "family": "silicate glasses and oxynitrides", "design": {"base": "Si", "second": "B", "second_percent": 6, "third": "Al", "third_percent": 23, "fourth": null, "fourth_percent": 0, "nitrogen": 0}, "nominal_atomic_percent": {"Al": 8.06, "B": 2.1, "O": 64.97, "Si": 24.87}, "method": "One cell of this glass, which learned potentials quenched from the melt and DFT then relaxed. One cell's values scatter about the glass's. Springs kept the hot anions from pairing. So fast a quench leaves more disorder than a real glass has, and the composition may really crystallise or unmix. VASP then calculated the cells in r²SCAN+rVV10 at one k-point, without spin. A cell counts as relaxed if no force is over 0.15 eV/Å. A learned potential proposes how the ions follow a strain or a field, and directions in which it slides are pinned. That can leave one cell's modulus a fifth too high. The moduli are Voigt's averages, an upper bound. Neighbours are counted within 1.32 times the cation's usual distance to its three nearest anions, and their means are over the cations. The mean bond length averages each kind of bond's median. The formation energy is from the elements' crystals and molecules, whose runs had their own cutoff and k-meshes, with no correction. The electrons' responses are plain r²SCAN's. The spectrum is of independent electrons on a finer mesh, with the empty bands raised by HSE06's shift. Tauc's line is fitted where α is 30,000 to 200,000 per cm, and no gap is given where it ends well below the cells' lowest transitions. The index is at 633 nm, from ε∞ in a finite field, with that spectrum's dispersion.", "check_against_measurements": {"summary": "Against measurements on dense films and bulk glasses of oxides and oxynitrides, this method's mean error, and its root-mean-square error in a change, were: density 1% low and 5% (45 cases); Young's modulus 18% low and 21% (29 cases); index 1% high and 3% (34 cases); dielectric constant κ 3% low and 37% (76 cases); Tauc gap 13% low and 23% (31 cases, and 1 with no value). Over amorphous materials of all sorts, they were 1% high and 2% for 50 bond lengths, and 1% high and 13% for 53 coordination numbers. No formation energy or thermal conductivity was compared.", "properties": {"density": {"bar": "met", "least_change_taken_as_resolved": "12%"}, "Young's modulus": {"bar": "missed, with an error in a change of 21% (23% among films), against a bar of 11% and 64% for predicting no change", "least_change_taken_as_resolved": "26%"}, "refractive index": {"bar": "missed, with an error in a change of 4.1% among films, against a bar of 3.5% and 19% for predicting no change", "least_change_taken_as_resolved": "7%"}, "dielectric constant κ": {"bar": "missed, with an error in a change of 37% (45% among films), against a bar of 15% and 90% for predicting no change", "least_change_taken_as_resolved": "57%"}, "Tauc gap": {"bar": "missed, with an error in a change of 23%, against a bar of 9% and 39% for predicting no change", "least_change_taken_as_resolved": "26%"}, "mean bond length": {"bar": "missed, with an error in a change of 2.7% among films, against a bar of 2% and 22% for predicting no change", "least_change_taken_as_resolved": "4%"}, "mean coordination number": {"bar": "missed, with an error in a change of 13% (15% among films), against a bar of 10% and 69% for predicting no change", "least_change_taken_as_resolved": "17%"}}}, "atoms_in_the_cell": {"Al": 8, "B": 2, "O": 65, "Si": 25}, "density_g_per_cm3": 2.346, "youngs_modulus_gpa": 90.96, "mean_coordination": 4.029, "mean_bond_length_angstrom": 1.644, "formation_energy_ev_per_atom": -2.958, "static_dielectric_constant": 4.689, "refractive_index": 1.5, "tauc_gap_ev": 6.839, "bulk_modulus_gpa": 58.445, "shear_modulus_gpa": 36.66, "electronic_dielectric_constant": 2.226, "hse06_gap_between_levels_at_gamma_ev": 5.742, "failures": [], "structure_from_the_learned_potential": {"cubic_cell_side_angstrom": 11.217, "positions_angstrom": {"Al": [[4.827, 7.235, 3.912], [9.086, 4.931, 10.924], [0.886, 7.92, 0.071], [10.255, 6.923, 9.283], [2.106, 8.778, 5.155], [5.222, 5.862, 8.705], [10.688, 4.344, 7.955], [1.253, 9.13, 8.337]], "B": [[8.636, 6.495, 4.182], [7.313, 8.029, 2.723]], "O": [[3.756, 6.301, 2.942], [0.226, 7.694, 8.159], [2.849, 1.949, 8.469], [3.885, 7.967, 5.362], [1.136, 10.614, 5.173], [4.907, 9.099, 7.593], [8.241, 4.588, 1.556], [8.388, 0.847, 9.389], [10.397, 7.943, 10.796], [9.537, 3.015, 7.992], [5.196, 4.711, 9.938], [1.699, 4.891, 2.105], [1.076, 3.596, 11.09], [9.834, 8.287, 6.118], [4.028, 4.446, 1.066], [3.616, 11.063, 9.835], [3.074, 3.108, 6.12], [7.243, 8.151, 6.626], [1.415, 10.99, 2.507], [1.05, 1.566, 6.612], [8.254, 5.731, 5.26], [3.552, 3.714, 3.584], [0.949, 7.52, 5.488], [6.456, 10.262, 9.274], [8.592, 1.979, 1.672], [6.272, 7.473, 9.059], [8.097, 8.334, 1.586], [10.576, 5.715, 6.832], [10.69, 1.811, 9.969], [1.799, 1.167, 10.879], [10.321, 5.216, 9.553], [0.17, 1.619, 3.819], [4.182, 2.352, 10.65], [10.529, 5.074, 1.05], [10.002, 0.404, 6.033], [4.438, 8.704, 10.219], [2.466, 8.858, 7.095], [1.134, 3.869, 7.85], [0.438, 10.513, 7.797], [2.711, 9.027, 3.549], [1.819, 9.023, 10.071], [8.822, 7.178, 8.401], [5.102, 1.948, 4.817], [8.126, 10.13, 5.218], [7.995, 7.63, 3.865], [6.636, 3.74, 5.83], [9.316, 0.484, 3.416], [8.376, 6.577, 10.903], [1.359, 6.283, 11.048], [11.049, 1.73, 1.36], [5.975, 8.071, 2.809], [5.65, 6.085, 4.948], [6.838, 3.164, 3.26], [9.651, 6.048, 3.366], [3.972, 6.632, 7.801], [7.687, 1.479, 5.208], [9.959, 3.412, 3.204], [0.965, 8.573, 1.613], [8.662, 9.934, 7.87], [3.189, 9.792, 1.015], [2.767, 1.247, 4.224], [6.263, 3.126, 0.683], [8.468, 9.462, 10.489], [8.558, 3.369, 10.387], [6.649, 5.714, 7.433]], "Si": [[5.516, 9.003, 9.069], [0.971, 4.977, 0.677], [2.074, 9.56, 2.198], [8.078, 10.494, 9.273], [8.521, 9.172, 6.436], [11.002, 7.213, 6.528], [7.458, 3.083, 1.753], [3.1, 1.405, 9.948], [1.352, 0.585, 3.884], [8.74, 8.095, 0.128], [0.489, 2.068, 11.177], [3.302, 4.861, 2.47], [10.058, 1.801, 2.677], [8.812, 0.36, 4.924], [2.009, 2.681, 7.281], [6.758, 5.317, 5.73], [9.234, 2.278, 9.399], [3.257, 9.728, 10.652], [3.6, 2.542, 4.689], [7.388, 7.143, 7.853], [4.925, 3.686, 11.183], [9.65, 4.751, 2.439], [6.589, 2.542, 4.738], [3.878, 8.009, 6.978], [0.307, 0.17, 6.467]]}}, "structure_relaxed_by_dft": {"cubic_cell_side_angstrom": 11.19, "positions_angstrom": {"Al": [[4.806, 7.227, 3.909], [9.081, 4.917, 10.901], [0.89, 7.893, 0.074], [10.226, 6.906, 9.257], [2.107, 8.773, 5.151], [5.199, 5.85, 8.69], [10.667, 4.337, 7.925], [1.238, 9.109, 8.323]], "B": [[8.617, 6.494, 4.172], [7.287, 8.023, 2.716]], "O": [[3.735, 6.289, 2.942], [0.215, 7.678, 8.132], [2.836, 1.941, 8.451], [3.883, 7.956, 5.354], [1.126, 10.591, 5.174], [4.891, 9.09, 7.588], [8.237, 4.591, 1.556], [8.363, 0.851, 9.36], [10.382, 7.915, 10.774], [9.522, 3.006, 7.963], [5.177, 4.687, 9.906], [1.686, 4.867, 2.102], [1.085, 3.58, 11.04], [9.797, 8.257, 6.087], [4.006, 4.432, 1.06], [3.608, 11.018, 9.788], [3.075, 3.091, 6.103], [7.204, 8.125, 6.602], [1.372, 10.954, 2.505], [1.035, 1.575, 6.596], [8.231, 5.715, 5.243], [3.541, 3.692, 3.57], [0.95, 7.514, 5.467], [6.44, 10.232, 9.279], [8.56, 1.978, 1.705], [6.247, 7.448, 9.045], [8.076, 8.322, 1.58], [10.544, 5.691, 6.793], [10.678, 1.782, 9.929], [1.805, 1.142, 10.861], [10.305, 5.201, 9.522], [0.18, 1.636, 3.82], [4.185, 2.322, 10.637], [10.517, 5.06, 1.039], [9.967, 0.4, 6.017], [4.415, 8.661, 10.212], [2.454, 8.85, 7.084], [1.145, 3.882, 7.831], [0.421, 10.496, 7.798], [2.72, 9.033, 3.553], [1.803, 8.998, 10.051], [8.797, 7.157, 8.377], [5.098, 1.928, 4.796], [8.092, 10.104, 5.187], [7.978, 7.631, 3.862], [6.617, 3.721, 5.839], [9.335, 0.451, 3.391], [8.364, 6.555, 10.874], [1.378, 6.264, 11.009], [11.019, 1.743, 1.352], [5.948, 8.059, 2.809], [5.629, 6.057, 4.925], [6.817, 3.21, 3.267], [9.644, 6.054, 3.36], [3.95, 6.624, 7.792], [7.693, 1.486, 5.152], [9.941, 3.416, 3.21], [0.975, 8.523, 1.624], [8.625, 9.914, 7.835], [3.171, 9.792, 1.017], [2.767, 1.221, 4.211], [6.255, 3.138, 0.688], [8.479, 9.441, 10.452], [8.56, 3.354, 10.377], [6.617, 5.698, 7.416]], "Si": [[5.496, 8.979, 9.065], [0.981, 4.956, 0.66], [2.064, 9.537, 2.201], [8.058, 10.472, 9.248], [8.483, 9.143, 6.407], [10.973, 7.192, 6.5], [7.44, 3.1, 1.762], [3.103, 1.387, 9.923], [1.342, 0.576, 3.884], [8.724, 8.077, 0.127], [0.498, 2.053, 11.14], [3.289, 4.849, 2.467], [10.041, 1.804, 2.676], [8.797, 0.346, 4.89], [2.006, 2.681, 7.264], [6.737, 5.3, 5.72], [9.221, 2.267, 9.37], [3.243, 9.698, 10.63], [3.596, 2.522, 4.673], [7.361, 7.124, 7.835], [4.911, 3.672, 11.156], [9.647, 4.755, 2.438], [6.577, 2.545, 4.725], [3.867, 8.001, 6.965], [0.295, 0.177, 6.467]]}}, "run_times": ["melt and quench on the learned potential PET-MAD-S 1.6 (with VASP's single points, to correct its pressure), 6 runs (97 to 100 atoms): 5,234 to 7,114 s each on 4 vCPUs (AMD EPYC).", "r²SCAN+rVV10 relaxation in VASP, 6 runs (97 to 100 atoms): 274 to 478 s each on 16 vCPUs (AMD EPYC, Intel Xeon).", "r²SCAN response to a field in VASP, 4 runs (100 atoms): 696 to 1,633 s each on 16 vCPUs (AMD EPYC, Intel Xeon).", "r²SCAN response to a field in VASP (again, by damped steps, as the Born charges had missed their sum rule), 2 runs (100 atoms): 873 to 2,419 s each on 16 vCPUs (Intel Xeon).", "r²SCAN+rVV10 force constants in VASP, 4 runs (100 atoms): 382 to 654 s each on 16 vCPUs (AMD EPYC, Intel Xeon).", "r²SCAN+rVV10 elastic constants in VASP, 6 runs (97 to 100 atoms): 630 to 1,080 s each on 16 vCPUs (AMD EPYC, Intel Xeon).", "HSE06 levels in VASP, 4 runs (100 atoms): 134 to 160 s each on 16 vCPUs (AMD EPYC, Intel Xeon).", "r²SCAN optical spectrum in VASP, 4 runs (100 atoms): 368 to 697 s each on 16 vCPUs (AMD EPYC, Intel Xeon).", "r²SCAN response to a field in VASP (again, by damped steps, as the Born charges had missed their sum rule), with no result: 1,264 s on 16 vCPUs (Intel Xeon)."]}